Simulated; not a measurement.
{"subject": "Diffusion of one Rh adatom on Rh(111)", "series": ["Adatoms on Rh(111), in which the adatom changes", "Rh adatoms on metals' close-packed faces, in which the substrate's metal changes", "Metals' own adatoms on metals' close-packed faces, in which the metal changes"], "substrate": "The cell has Rh₆₄ and one adatom, in 10.69 × 10.69 Å at 60°, and is 22.1 Å high. It was cut from the fcc crystal (a = 3.780 Å in PBEsol), with close-packed rows along x, and its lowest 32 atoms are held. The clean slab was relaxed in each semilocal method, also from one random shake, which found nothing lower by over 0.02 eV. No other reconstruction was tried, whatever the real face does.", "method": {"PBEsol": "Plane-wave PAW in the DFT code, with a cutoff of 420 eV (the middle of a smooth one), 3 × 3 k-points centred on Γ, Gaussian smearing of 0.15 eV extrapolated to zero, and a dipole correction. Sites and saddles were run without spin, unless a test of each found a lower magnetic state. Each site and saddle is converged to 0.03 eV/Å on DFT's own forces, and each saddle's DFT curvature along its path is negative or nearly zero, unless a doubt says otherwise. Forces had an SCF tolerance of 1e-6 eV an atom, which is looser than the default. Each energy had the default, and the program's search for lower electronic states. In a magnetic slab that search keeps the order of the slab's moments.", "r²SCAN+rVV10": "Converged in the same way at its own lattice constant (+0.2%), with a cutoff of 450 eV. Its points began at PBEsol's, and it had no search of its own for other sites or paths.", "RPBE": "Converged in the same way at its own lattice constant (+1.9%), with a cutoff of 420 eV. Its points began at PBEsol's, and it had no search of its own for other sites or paths.", "search": "The learned potential PET-MAD-S v1.6.0, corrected to this case's 10 PBEsol points, proposed the structures. From 6 unlike places it found 2 sites and traced 1 path between sites, and 4 exchanges with one surface atom, of which DFT followed the lowest if it came within about 0.6 eV of the hops. Every energy here is DFT's, but which sites a saddle joins, and the stability of each point in other directions, rest on that corrected potential.", "left_out": "The energies have no zero-point or thermal part, and no spin–orbit coupling. The cell is neutral, and the surface has no defects but those named."}, "known_errors": ["Against 87 measured barriers on flat faces, mostly of metals, r²SCAN+rVV10's median error is 26% (0.08 eV), more often too high than too low, which misses our mark of 20%. Between cases that share an adatom or a substrate and differ by over 0.1 eV, it has the right order in 169 of 186 pairs, with a mean error of 47% of the mean difference. The measurements have errors too, and those of different laboratories sometimes differ severalfold. On the 67 that all three have, the median errors are 25% in r²SCAN+rVV10, 26% in PBEsol and 19% in RPBE.", "Against 26 measured adsorption energies of metal atoms, nearly all on metals, r²SCAN+rVV10's median error is 26% (0.53 eV; always guessing the measured median gives 15%), and it binds too strongly in 21. That misses our mark of 10%.", "A harder search from other starts, begun on another potential, was made for 24 random cases of this sort. It changed none of 31 barriers by over 0.03 eV, and 2 more had a value in only one of the searches. Rearranged structures are only met by chance, and it met one over 0.1 eV below the usual search's lowest in 1 of those cases. In one its lowest site was 1.6 eV (20%) higher.", "In 15 random cases on flat metals, two more layers with a finer k-mesh and more vacuum changed barriers by a mean of 0.01 eV (2% of their mean size) and at most 0.03 eV, and adsorption energies by a mean of 0.04 eV (1% or less of their mean size) and at most 0.14 eV. In 1 case the larger cell gave no barrier. In one more the two cells' lowest sites were unlike structures, 2.8 eV apart.", "In 11 random cases on flat metals, a wider cell changed barriers by a mean of 0.01 eV (3% of their mean size) and at most 0.07 eV, and adsorption energies by a mean of 0.04 eV (1% of their mean size) and at most 0.11 eV. In one more the two cells' lowest sites were unlike structures, 1.1 eV apart."], "meanings": "An adsorption energy is from the clean slab and the free atom, and is negative where the atom binds. A barrier for hopping is the highest saddle on the lowest route that was found from the adatom's lowest site to a copy of it, less that site's energy. A structure counts as rearranged, and not as a site, if an atom of the slab has left its place, or if the adatom lies over 2 Å below where it would touch the slab from above (by covalent radii).", "doubts": ["Some of these results are doubtful; see the notes after them."], "energies_eV": {"barrier for hopping, in the easiest direction": {"PBEsol": 0.144, "r²SCAN+rVV10": 0.134, "RPBE": 0.126}, "adsorption energy": {"PBEsol": -4.954, "r²SCAN+rVV10": -4.167, "RPBE": -3.642}}, "agreement_between_methods": ["The barrier for hopping spans 0.018 eV among these 3 methods, or 13% of their mean size.", "The adsorption energy spans 1.312 eV among these 3 methods, or 31% of their mean size.", "They agree on the sign of each energy that more than one of them gives."], "rates_per_second": {"about": "At 25, 100, 250 and 400 °C, for crossing one copy of that saddle from the site that its barrier counts from, by transition-state theory with no tunnelling or recrossing. Every method takes PBEsol's prefactors, which treat the adatom alone, on a held slab, as a quantum harmonic oscillator. The prefactors haven't been checked against measurements, and an error of 0.1 eV in a barrier changes a rate 49-fold at 25 °C and 5.6-fold at 400 °C.", "hopping, in the easiest direction": {"prefactor": "2.1e12, 2.1e12, 2.1e12, 2.1e12 (from vibrations of 2.7, 2.7 and 5.8 THz at the site, and 3.4 and 5.9 THz across the saddle)", "note": "The barrier is under 3 kT from 250 °C in r²SCAN+rVV10 and RPBE, and from 400 °C in PBEsol. The motion is then no longer by separate hops, and the rate is only a scale.", "PBEsol": "7.8e9, 2.4e10, 8.6e10, 1.8e11", "r²SCAN+rVV10": "1.1e10, 3.3e10, 1.1e11, 2.1e11", "RPBE": "1.6e10, 4.2e10, 1.3e11, 2.4e11", "fastest_over_slowest": "2, 1.8, 1.5, 1.4"}}, "routes_in_PBEsol": {"barrier for hopping, in the easiest direction": "Routes of this height span the whole plane. On the corrected potential one of them has 2 moves, of 1.5 and 1.5 Å, and advances by (1.3, 2.3) Å."}, "sites_and_saddles_in_PBEsol": {"lowest site": {"place": "an hcp hollow (above an atom of the second layer)", "nearest_neighbours_A": "3 Rh at 2.45", "height_over_the_clean_slab's_outermost_atom_A": 1.87, "most_displaced_atom_of_the_slab": "Rh, by 0.08 Å", "adatom's_Bader_charge_e": 0.02, "adatom's_Hirshfeld_moment_muB": 0.0, "change_in_the_work_function_eV": -0.44, "atoms_around_the_adatom_A": "Rh 0.00 0.00 0.00; Rh 0.00 -1.62 -1.83; Rh -1.40 0.81 -1.83; Rh 1.40 0.81 -1.83; Rh 2.68 -1.55 -1.85; Rh -2.68 -1.55 -1.85; Rh 0.00 3.10 -1.85; Rh 0.00 0.00 -4.01"}, "saddle of the hop": {"energy_over_the_lowest_site_eV": 0.144, "place": "a bridge", "nearest_neighbours_A": "2 Rh at 2.39", "height_over_the_clean_slab's_outermost_atom_A": 1.91, "most_displaced_atom_of_the_slab": "Rh, by 0.10 Å", "adatom's_Bader_charge_e": 0.02, "adatom's_Hirshfeld_moment_muB": 0.0, "change_in_the_work_function_eV": -0.43, "adatom's_rough_share_of_the_motion_along_the_path": 0.98, "atoms_around_the_adatom_A": "Rh 0.00 0.00 0.00; Rh -0.72 1.24 -1.91; Rh 0.71 -1.24 -1.91; Rh -1.95 -1.12 -1.84; Rh 1.97 1.14 -1.85; Rh -0.66 -3.49 -1.90; Rh -3.35 1.17 -1.90; Rh 3.37 -1.16 -1.90; Rh 0.69 3.50 -1.90; Rh 0.69 0.40 -4.06"}, "other site 1": {"energy_over_the_lowest_site_eV": 0.004, "place": "an fcc hollow (above no atom of the second layer)", "nearest_neighbours_A": "3 Rh at 2.46", "height_over_the_clean_slab's_outermost_atom_A": 1.94, "most_displaced_atom_of_the_slab": "Rh, by 0.06 Å", "adatom's_Bader_charge_e": 0.02, "adatom's_Hirshfeld_moment_muB": 0.0, "change_in_the_work_function_eV": -0.44, "atoms_around_the_adatom_A": "Rh 0.00 0.00 0.00; Rh -1.36 -0.79 -1.89; Rh 1.36 -0.79 -1.89; Rh 0.00 1.58 -1.89; Rh 0.00 -3.10 -1.92; Rh -2.68 1.55 -1.92; Rh 2.68 1.55 -1.92"}}, "clean_surface": {"work_function_eV": {"PBEsol": 5.29, "r²SCAN+rVV10": 5.21, "RPBE": 4.95}, "top_layer's_d_band_centre_from_the_Fermi_level_eV": {"PBEsol": {"Rh": -1.87}}, "largest_Hirshfeld_moment_of_an_atom_muB": {"PBEsol": 0.0, "r²SCAN+rVV10": 0.5, "RPBE": 0.0}}, "free_atom": {"moment_muB": {"PBEsol": 3.0, "r²SCAN+rVV10": 3.0, "RPBE": 3.0}}, "notes_on_the_results": {"doubts": ["The methods give the adatom unlike spins at its lowest site, with 0.0 μB in PBEsol, 1.2 μB in r²SCAN+rVV10 and 0.0 μB in RPBE.", "The clean slab is magnetic in r²SCAN+rVV10 (up to 0.50 μB on an atom), but not in PBEsol and RPBE. That magnetism may be an error of the functional, which its values then carry."]}, "run_times": ["r²SCAN+rVV10 relaxation of a bulk metal in the DFT code (1 atoms): 9 s on 8 vCPUs (AMD EPYC).", "r²SCAN+rVV10 relaxation of a clean slab (64 atoms): 1,197 s on 16 vCPUs (AMD EPYC).", "PBEsol relaxation of a bulk metal in the DFT code (1 atoms): 8 s on 8 vCPUs (AMD EPYC).", "PBEsol relaxation of a clean slab, 2 runs (64 atoms): 31 to 162 s each on 16 vCPUs (AMD EPYC).", "search for sites and paths on the learned potential PET-MAD-S v1.6.0 (65 atoms): 206 s on 8 vCPUs (AMD EPYC).", "PBEsol single points that steer the search in the DFT code, 2 runs (65 atoms): 105 to 106 s each on 16 vCPUs (AMD EPYC).", "search for sites and paths on the learned potential PET-MAD-S v1.6.0, corrected to the DFT points so far, 5 runs (65 atoms): 42 to 158 s each on 8 vCPUs (AMD EPYC, Intel Xeon).", "PBEsol points that settle a minimum, and its search for lower states, in the DFT code, 2 runs (65 atoms): 209 to 232 s each on 16 vCPUs (AMD EPYC).", "PBEsol points that settle a saddle, and its search for lower states, in the DFT code (65 atoms): 228 s on 16 vCPUs (AMD EPYC).", "PBEsol single point of a clean slab, with the search for lower states, in the DFT code (64 atoms): 168 s on 16 vCPUs (AMD EPYC).", "PBEsol states of a free atom in the DFT code (1 atoms): 15 s on 8 vCPUs (AMD EPYC).", "PBEsol single points for the adatom's vibrations in the DFT code, 2 runs (65 atoms): 115 to 133 s each on 16 vCPUs (AMD EPYC).", "r²SCAN+rVV10 single point of a clean slab, with the search for lower states, in the DFT code (64 atoms): 282 s on 16 vCPUs (AMD EPYC).", "r²SCAN+rVV10 states of a free atom in the DFT code (1 atoms): 35 s on 8 vCPUs (AMD EPYC).", "r²SCAN+rVV10 points that settle a minimum, and its search for lower states, in the DFT code, 2 runs (65 atoms): 401 to 662 s each on 16 vCPUs (AMD EPYC).", "r²SCAN+rVV10 points that settle a saddle, and its search for lower states, in the DFT code (65 atoms): 424 s on 16 vCPUs (AMD EPYC).", "RPBE relaxation of a bulk metal in the DFT code (1 atoms): 8 s on 8 vCPUs (AMD EPYC).", "RPBE relaxation of a clean slab, 2 runs (64 atoms): 42 to 255 s each on 16 vCPUs (AMD EPYC).", "RPBE single point of a clean slab, with the search for lower states, in the DFT code (64 atoms): 211 s on 16 vCPUs (AMD EPYC).", "RPBE states of a free atom in the DFT code (1 atoms): 13 s on 8 vCPUs (AMD EPYC).", "RPBE points that settle a minimum, and its search for lower states, in the DFT code, 2 runs (65 atoms): 245 to 357 s each on 16 vCPUs (AMD EPYC).", "RPBE points that settle a saddle, and its search for lower states, in the DFT code (65 atoms): 464 s on 16 vCPUs (AMD EPYC)."]}